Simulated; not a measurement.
{"formula": "SrSc4Si5O17", "space_group": "P2_1/m", "property": "orbital make-up of the electronic states", "method": {"name": "r²SCAN, with Löwdin's projections of the states", "program": "our DFT code", "known_error": "In our tests on 61 crystals, our DFT code and VASP agreed within 0.05 eV on a centre and 1 point on a share nine times in ten, but another choice of orbitals often changes a share by 10 to 60% of itself, and typically moves a centre by 0.1 eV, or by 0.3 for an early metal's d and 0.7 for a metal's p."}, "notes": ["Our DFT code projects the states on free atoms' orbitals, made orthogonal by Löwdin's method, and our own script averages over energy, so counts and shares are approximate.", "A shell's centre is the mean energy of the middle 80% of its filled states, over all its element's atoms, and its marks are the means around their 10% and 90% points. Its count includes its share of the bonds, so a formally empty shell has one too.", "What a shell has below the lowest energy that is counted, as in the 2s bands of N, O and F, is left out, so its count can be short.", "Energies are from the valence-band top, and states are counted down to −12 eV. A shell may have gaps between its marks, so its centre is a mean and needn't be a level. Weight in a distant band can pull a mark far out, and the centre too.", "The shares of the highest filled and the lowest empty state are means over any states that are degenerate with them. Those within 0.3 eV can differ, since a flatter band nearby can outweigh that state.", "The rest of the states lies in shells that aren't named, such as most elements' outer s, or in no orbital, as between the atoms. Most metals' empty p shells aren't projected on, so their neighbours' counts and shares take in part of that weight.", "The empty d shell of Sr is projected on for the shares, and not for the counts.", "The d shells of Sr and Sc are wide enough to take in part of the neighbours' states, so their weight in the filled states can be too high.", "The remaining notes are on the crystal's structure and ground state.", "The gap in r²SCAN is typically 20 to 30% too narrow, by our tests."], "values": {"filled_shells": {"Sc 3d": {"electrons_per_atom": 1.1, "centre_eV": -2.74, "lower_mark_eV": -4.9, "upper_mark_eV": -0.9}, "Si 3p": {"electrons_per_atom": 0.9, "centre_eV": -4.07, "lower_mark_eV": -6.1, "upper_mark_eV": -2.1}, "O 2p": {"electrons_per_atom": 5.1, "centre_eV": -2.38, "lower_mark_eV": -5.2, "upper_mark_eV": -0.5}}, "shares_within_0.3_eV_of_the_valence_band_top_percent": {"O 2p": 96, "Sc 3d": 2, "Si 3p": 1, "the rest": 1}, "shares_within_0.3_eV_of_the_conduction_band_bottom_percent": {"Sc 3d": 91, "O 2p": 5, "Si 3p": 1, "the rest": 3}, "shares_of_the_highest_filled_state_percent": {"O 2p": 97, "Sr 4d": 1, "Sc 3d": 1, "the rest": 1}, "shares_of_the_lowest_empty_state_percent": {"Sc 3d": 93, "O 2p": 4, "the rest": 2}}, "structure": {"cell": {"a": 5.278, "b": 19.255, "c": 6.565, "beta": 106.56}, "sites": [["Sr", "2e", 0.2322, 0.25, 0.2745], ["Sc", "4f", 0.3042, 0.0381, 0.6124], ["Sc", "4f", 0.3581, 0.6601, 0.0384], ["Si", "2e", 0.0633, 0.25, 0.757], ["Si", "4f", 0.198, 0.0635, 0.0907], ["Si", "4f", 0.234, 0.6328, 0.5154], ["O", "2a", 0, 0, 0], ["O", "2e", 0.3638, 0.25, 0.9084], ["O", "2e", 0.8509, 0.25, 0.8932], ["O", "4f", 0.0239, 0.1833, 0.5979], ["O", "4f", 0.0287, 0.1323, 0.1028], ["O", "4f", 0.092, 0.5595, 0.5352], ["O", "4f", 0.3738, 0.0756, 0.9242], ["O", "4f", 0.3861, 0.0357, 0.3189], ["O", "4f", 0.3896, 0.6707, 0.7339], ["O", "4f", 0.4186, 0.6271, 0.3548]], "relaxed_in": "r²SCAN", "starting_structure": "a calculated one from the Materials Project"}, "ground_state": {"method": "r²SCAN", "program": "our DFT code", "energy_above_hull_meV_per_atom": 0, "magnetic_order": "none"}, "run_times": {"this_property": ["Our DFT code, r²SCAN single point with density of states, 2 runs (54 atoms, 60 k-points, 297-point k-mesh for the density of states): 1.9 to 2.5 min each on 16 vCPUs (AMD EPYC).", "Of these, the runs added for the analysis of the shells (methods run: r²SCAN) used 30 vCPU-minutes.", "Of these, the runs added for the analysis of the band edges (methods run: r²SCAN) used 41 vCPU-minutes.", "A calculation may also rest on runs that weren't added for it."]}}